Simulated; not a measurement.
{"fragment": "SiH4", "formula": "SiH4", "face": "δ-Ni₂Si(100)", "about": "Part of a network of reactions for the thermal atomic layer deposition of Ni2Si on itself. The slab was cut from the crystal at rev-vdW-DF2's lattice (a = 5.016, b = 3.715, c = 7.040 Å), and is 6.9 Å thick, with its lowest 44% of atoms held and Ni outermost. In rev-vdW-DF2 it had the lowest surface energy, by only 1 to 3%, of 57 endings of 9 low-index faces that aren't polar, each in its smallest cell, at chemical potentials midway between those of the film's equilibria with its two neighbouring solids. In rev-vdW-DF2's tests of this slab with Cl, CO and an adatom, a finer k-mesh than the energies' moved an energy of adsorption by up to 0.007 eV (0.5%), a wider cell (where the site was the same) by 0.009 eV (0.7%), and more held layers by 0.07 eV (5.0%), where the percentages are of those energies' mean size. The film is taken to be this form of the crystal, though it may grow in another, or be amorphous.", "method": "Plane-wave PAW DFT. rev-vdW-DF2 made the structures and vibrations, from starts that learned potentials proposed, and r²SCAN+rVV10, optB88-vdW and RPBE are single points on those structures. optB88-vdW is close kin to rev-vdW-DF2, so their agreement shows little, and RPBE has no dispersion, so it binds large fragments too weakly. A star marks what is adsorbed. Each fragment is alone in its cell on a clean face, where a film that grows is crowded and rough. Energies are electronic, with no zero-point energy unless they say so. The slab is Ni48Si24, with its lowest 32 atoms held, in a cell of 1.05 nm² by 22.5 Å, with a dipole correction. Its k-mesh is 2×2 shifted for structures and 3×3 for energies, which are extrapolated from a Gaussian smearing of 0.2 eV. Each energy had a search for lower electronic states. rev-vdW-DF2's also tested for a magnet, and the other methods have spin only where it found one. Free molecules and solids were relaxed in rev-vdW-DF2 too, in cells and meshes of their own, and each method has one cutoff for them and the slab. Atoms count as bonded within 1.22 times the sum of their covalent radii plus 0.1 Å, and hollows of different stacking aren't told apart. Wavenumbers are with the slab held still, so by the reduced mass the stretch of a bond to one of its atoms is too low, by up to about half where that atom is much the lighter.", "search": "The learned potential PET-MAD relaxed 32 starts, which were made by bringing the free molecule down onto the face, and as that could put its centre on the slab, 24 more that were docked. It then tried 16 changes to the lowest. Another learned potential relaxed 96 more starts. DFT relaxed 2 of the proposed structures.", "known_errors": ["Against 9 binding energies of H, O and small molecules on Ru, Rh and Ir, derived from measurements, the mean absolute error was 0.33 eV (29% of the mean size) in rev-vdW-DF2, 0.49 (43%) in r²SCAN+rVV10, 0.33 (29%) in optB88-vdW and 0.29 (25%) in RPBE. In rev-vdW-DF2, all of them were too strong. RPBE's error is mostly that of NH₃ and two alkanes, which it binds too weakly or not at all. In rev-vdW-DF2, 7 differences between them of over 0.2 eV (0.61 on average) were 25% off, and 100% had the right sign. So rev-vdW-DF2 missed our pass mark (0.2 eV and 25%, with differences under 50% off and 85% right in sign). Trends between faces are barely tested. No measured case had a halogen, a precursor or a large ligand, or was on Mo or a compound.", "A random 75 early fragments were searched again, about three times as hard and from another seed. In rev-vdW-DF2 that found a state over 0.1 eV lower (3% of a mean formation energy) in 6 of them, by at most 0.8 eV. The larger ones among them had had about 50 to 65 starts on PET-MAD, where later ones have 112."], "first_starts_that_became_something_else_on_PET-MAD": {"SiH3* + H*": 3}, "adsorption_energy_eV": {"reaction": "SiH4(g) → SiH4*", "rev-vdW-DF2": -1.7, "r²SCAN+rVV10": -2.01, "optB88-vdW": -1.55, "RPBE": -1.1, "range": "0.91 eV, 57% of their mean size (0.46 eV without RPBE)", "signs": "agree"}, "desorption": {"about": "Whole, by detailed balance with an ideal gas, assuming that every collision sticks with no barrier, on 15 sites a nm². It may react sooner. The adsorbate's atoms vibrate harmonically on a rigid slab, with imaginary modes and those under 50 cm⁻¹ raised to that, which understates the entropy of what is loosely bound.", "°C": [200, 300, 400], "rev-vdW-DF2_zero_point_change_on_adsorbing_eV": 0.02, "free_energy_of_adsorption_at_10_Pa_eV": {"rev-vdW-DF2": [-0.58, -0.35, -0.12], "r²SCAN+rVV10": [-0.89, -0.66, -0.43], "optB88-vdW": [-0.43, -0.2, 0.03], "RPBE": [0.02, 0.25, 0.48]}, "log10_rate_constant_per_s": {"rev-vdW-DF2": [-2.0, 1.0, 3.2], "r²SCAN+rVV10": [-5.3, -1.7, 0.8], "optB88-vdW": [-0.4, 2.4, 4.3], "RPBE": [4.4, 6.3, 7.7], "range": [9.7, 8.0, 6.9], "range_without_RPBE": [4.9, 4.1, 3.5]}}, "in_rev-vdW-DF2": {"bonded": "Si to 2 Ni; H to 1 Ni (×2)", "bonds_to_the_slab_Å": {"Si1–Ni(s)": [2.35, 2.35], "H3–Ni(s)": [1.52], "H4–Ni(s)": [1.52]}, "own_bonds_Å": {"Si1–H2": 1.5, "Si1–H3": 1.79, "Si1–H4": 1.79, "Si1–H5": 1.49}, "bader_charge_e": 0.03, "bader_charges_e": {"Si1": 2.03, "H2": -0.64, "H3": -0.36, "H4": -0.36, "H5": -0.64}, "work_function_eV": {"clean": 4.95, "with_it": 5.03}, "d_band_centre_of_the_bonded_atoms_when_clean_eV": -1.33, "largest_move_of_a_slab_atom_Å": 0.31, "wavenumbers_cm-1": "86 165 241 283 370 511 641 782 881 897 903 1772 1785 2126 2132", "poses_and_their_eV_above_it_on_the_structures_mesh": [["Si to 2 Ni; H to 1 Ni (×2)", 0.0], ["Si to 2 Ni; H to 1 Ni (×2)", 0.04]], "structure_Å": "Si1 0.00 0.00 1.69; H2 -0.90 -0.95 2.40; H3 -1.23 1.30 1.57; H4 1.36 -1.16 1.58; H5 0.75 0.79 2.71; Ni(s) -1.10 1.27 0.06; Ni(s) 1.33 -1.03 0.06"}, "run_times": ["a search for a fragment's poses with the learned potential PET-MAD (77 atoms): 276 s on 16 vCPUs (AMD EPYC).", "relaxations with a learned potential, and not DFT (77 atoms): 15 s on one shared H100.", "rev-vdW-DF2 relaxation of a slab, 3 runs (72 to 77 atoms): 23 to 52 s each on 16 vCPUs (AMD EPYC).", "rev-vdW-DF2 single point on a slab, with a search for lower electronic states, 3 runs (72 to 77 atoms): 21 to 200 s each on 16 vCPUs (AMD EPYC).", "r²SCAN+rVV10 single point on a slab, with a search for lower electronic states, 2 runs (72 to 77 atoms): 89 to 169 s each on 16 vCPUs (AMD EPYC).", "optB88-vdW single point on a slab, with a search for lower electronic states, 2 runs (72 to 77 atoms): 32 to 58 s each on 16 vCPUs (AMD EPYC).", "RPBE single point on a slab, with a search for lower electronic states, 2 runs (72 to 77 atoms): 26 to 48 s each on 16 vCPUs (AMD EPYC).", "rev-vdW-DF2 force constants of an adsorbate by finite differences in the DFT code (77 atoms): 351 s on 16 vCPUs (AMD EPYC)."]}